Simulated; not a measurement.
{"formula": "MgAg3Ga2", "space_group": "Cmmm", "property": "plasma frequency and Fermi velocity", "method": {"name": "r²SCAN", "program": "The DFT code and BoltzTraP2 26.3.1", "known_error": "In our tests on 28 metals, its plasma frequencies missed the measured ones by 13% in the median and were mostly too high, most of all in the magnets Fe and FeSn, at 1.7 and 2.6 times the measured."}, "notes": ["BoltzTraP2 interpolated the bands from 840 irreducible k-points. The sums over the Fermi surface are at 300 K, without spin–orbit coupling. The plasma frequency is Drude's, unscreened. All electrons are taken to have one mean free path λ, which isn't calculated. Correlations that make electrons heavier are left out."], "values": {"plasma_frequency_eV": 7.55, "rms_fermi_velocity_1e5_m_per_s": 11.4, "resistivity_times_mean_free_path_1e-16_ohm_m2": 10.2, "lowest_plasma_frequency_eV": 7.24, "highest_plasma_frequency_eV": 7.82, "resistivity_times_mean_free_path_along_best_axis_1e-16_ohm_m2": 9.63, "resistivity_times_mean_free_path_along_worst_axis_1e-16_ohm_m2": 11.0}, "structure": {"cell": {"a": 4.065, "b": 12.302, "c": 4.123}, "sites": [["Mg", "2a", 0, 0, 0], ["Ag", "2c", 0.5, 0, 0.5], ["Ag", "4j", 0, 0.1658, 0.5], ["Ga", "4i", 0, 0.3272, 0]], "relaxed_in": "r²SCAN", "starting_structure": "a calculated one from the Alexandria database"}, "ground_state": {"method": "r²SCAN", "program": "dft", "energy_above_hull_meV_per_atom": 43, "magnetic_order": "none"}, "notes_on_the_results": {"notes": ["The plasma frequency is 7.82 eV along a, 7.57 along c and 7.24 along b, with a root mean square of 7.55. On their own k-mesh, these sums have 0.29 states per eV and atom at the Fermi level.", "The resistivity times λ is 9.63 × 10⁻¹⁶ Ω m² along a, 10.0 along c and 11.0 along b, with a harmonic mean of 10.2."]}, "run_times": {"this_property": ["r²SCAN single point with band energies (6 atoms, 480 k-points, bands at 132 k-points): 18 s on 4 vCPUs (AMD EPYC).", "r²SCAN single point with band energies, 4 runs (6 atoms, 480 k-points): from 8 s (bands at 342 k-points) to 10 s (bands at 840 k-points) on 16 vCPUs (AMD EPYC), summing to 34 s.", "BoltzTraP2, band interpolation and Boltzmann transport, 3 runs (6 atoms, 4 bands): from 12 s (342 irreducible k-points) to 16 s (132 irreducible k-points) on 4 vCPUs (AMD EPYC), summing to 43 s.", "Together these used 13 vCPU-minutes."]}}